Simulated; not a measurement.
{"formula": "AcOAt", "space_group": "P4/nmm", "property": "spin–orbit splittings at the band edges", "method": {"name": "r²SCAN with spin–orbit coupling", "program": "dft", "known_error": "In our tests on 11 semiconductors with no atom heavier than tellurium, r²SCAN's split-off energies were typically 5% under the measured ones (in Carrier and Wei, arXiv:cond-mat/0403409), while its gaps are usually too narrow, and its spin splittings have had only one test against measurement (Sakano et al., arXiv:1205.3005)."}, "notes": ["The bands, and so the gap, were made self-consistent with spin–orbit coupling, with no atom moved.", "The crystal has an inversion, which with time reversal keeps every level twofold, so no band's spins are split.", "The remaining notes are on the crystal's structure and ground state.", "Nearly all the compounds of At from which the hull is built are copies of like elements' compounds, so a missing competing phase is likelier than usual.", "Spin–orbit coupling, left out unless a result names it, is strong in At. In our r²SCAN tests it raised four astatides' formation energies by 0.2 eV per At atom, lowered KAtF₄'s by as much, and narrowed the astatides' gaps by up to 0.9 eV.", "The gap in r²SCAN+rVV10 is typically 20 to 30% too narrow, by our tests.", "With spin–orbit coupling a gap in r²SCAN+rVV10 is usually too narrow, so it needn't be nearer the real one than the gap without."], "values": {"r²SCAN_gap_without_the_coupling_eV": 3.85, "r²SCAN_gap_with_the_coupling_eV": 2.97, "valence_top_at": "Γ", "conduction_bottom_at": "Γ", "valence_spin_splitting_meV": 0, "valence_spin_splitting_coefficient_α_eV_Å": 0, "conduction_spin_splitting_meV": 0, "conduction_spin_splitting_coefficient_α_eV_Å": 0}, "structure": {"origin_choice": 2, "cell": {"a": 4.321, "c": 9.51}, "sites": [["Ac", "2c", 0.25, 0.25, 0.1292], ["O", "2a", 0.75, 0.25, 0], ["At", "2c", 0.25, 0.25, 0.6602]], "relaxed_in": "r²SCAN+rVV10", "starting_structure": "a guess, made by putting other elements into another crystal's structure, with its cell estimated from like compounds, by learned potentials and a fit to DFT's volumes"}, "ground_state": {"method": "r²SCAN+rVV10", "program": "dft", "energy_above_hull_meV_per_atom": 0, "magnetic_order": "none"}, "notes_on_the_results": {"notes": ["Without the coupling, the valence edge at Γ has three levels within 210 meV. With it, the second pair of levels there lies 228 meV lower than the first, and the third 639 meV lower. The closest fit to one threefold level has a split-off energy of 497 meV. That doesn't count as a value, since the fit misses one of the levels by 56 meV.", "Without the coupling, the conduction edge at Γ has three levels within 184 meV. With it, the second pair of levels there lies 60 meV higher than the first, and the third 202 meV higher. The closest fit to one threefold level has a split-off energy of 42 meV. That doesn't count as a value, since they may be unrelated f levels of Ac."]}, "run_times": {"this_property": ["r²SCAN single point, 2 runs (6 atoms): 7 s (64 k-points) and 15 s (216 k-points) on 4 vCPUs (Intel Xeon).", "r²SCAN single point with band energies, 2 runs (6 atoms, 64 k-points): 10 s (bands at 3 k-points) and 21 s (bands at 58 k-points) on 4 vCPUs (Intel Xeon).", "r²SCAN+SOC single point with band energies (6 atoms, 64 k-points, with a search for the band edges over many further k-points): 91 s on 16 vCPUs (Intel Xeon).", "Together these used 28 vCPU-minutes."]}}